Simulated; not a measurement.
{"formula": "Cs3NaBe2H8", "space_group": "P-3m1", "property": "band gap", "method": {"name": "HSE06, without phonons or spin–orbit coupling, but for the values that name the coupling", "program": "dft", "known_error": "In our tests on crystals other than halides to which it gave 4 to 6 eV, HSE06 missed 14 measured band gaps by 0.4 eV on average, nearly always too narrow, and 28 edges of absorption by as much, either way."}, "structure": {"cell": {"a": 5.884, "c": 7.988}, "sites": [["Cs", "1a", 0, 0, 0], ["Cs", "2d", "1/3", "2/3", 0.2899], ["Na", "1b", 0, 0, 0.5], ["Be", "2d", "1/3", "2/3", 0.7242], ["H", "2d", "1/3", "2/3", 0.9059], ["H", "6i", 0.1972, 0.8028, 0.6611]], "relaxed_in": "r²SCAN", "starting_structure": "a calculated one, made by putting other elements into a structure from the Materials Project or the Crystallography Open Database and relaxing it with the learned potential PET-OMat"}, "values": {"band_gap_eV": 5.31, "gap_type": "indirect", "valence_top_at": "Γ", "conduction_bottom_at": "K", "least_direct_gap_eV": 5.41, "least_direct_gap_at": "K", "band_gap_with_spin_orbit_eV": 5.31}, "ground_state": {"method": "r²SCAN", "program": "dft", "energy_above_hull_meV_per_atom": 19, "band_gap_eV": 4.73, "magnetic_order": "none"}, "notes_on_the_results": {"notes": ["Spin–orbit coupling doesn't change the gap in r²SCAN on this structure, and so is taken not to change HSE06's."]}, "run_times": {"this_property": ["HSE06 single point with band energies (14 atoms, 36 k-points, bands at 3 k-points): 11 s on 16 vCPUs (Intel Xeon).", "r²SCAN+SOC single point with band energies (14 atoms, 48 k-points, with a search for the band edges over many further k-points): 6 s on 16 vCPUs (AMD EPYC).", "Together these used 4.5 vCPU-minutes.", "Of these, the runs added for a study of the band edges with spin–orbit coupling (methods run: r²SCAN+SOC) used 96 vCPU-seconds.", "A calculation may also rest on runs that weren't added for it."]}}